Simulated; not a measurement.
{"formula": "CrFe7", "space_group": "Fm-3m", "property": "Bader charges", "method": {"name": "r²SCAN, with Bader's analysis of the density", "program": "our DFT code", "known_error": "In our tests on over 100 crystals, our DFT code's and VASP's mean charges of an element differed by 0.01 e in the median, and by about 0.3 e at most, in perchlorates, where our DFT code's match a calculation with all the electrons."}, "notes": ["Sites are numbered by element in the order of the structure's list, and are given only where an element's atoms differ by 0.05 e or more.", "A Bader charge is not an oxidation state: in a salt it's usually smaller, and in an alloy it also counts how the atoms share the space.", "Our own script averages the atoms' charges, and gives any maximum of the density on a bond between two like atoms of a non-metal or metalloid to those atoms.", "Electrons between the atoms, as in an electride, count as an atom's unless the density has a maximum there.", "The remaining notes are on the crystal's structure and ground state.", "r²SCAN puts the magnetic metals Cr, Fe and Co too low in energy beside many of their compounds, so one that has been made can seem unstable, most of all where that element is among its competing phases.", "r²SCAN can give a metal moments that are too large, or that the real one lacks, and can choose the wrong order."], "caution": "The crystal's structure or ground state is in some doubt; see the notes after the results.", "values": {"mean_charges_e": {"Cr": 0.5, "Fe": -0.07}, "charges_of_unlike_sites_e": {"Fe1": 0.07, "Fe2": -0.1}, "mean_basin_volumes_Å3": {"Cr": 11.2, "Fe": 12.3}}, "structure": {"cell": {"a": 7.3}, "sites": [["Cr", "4a", 0, 0, 0], ["Fe", "4b", 0.5, 0.5, 0.5], ["Fe", "24d", 0, 0.25, 0.25]], "relaxed_in": "r²SCAN", "starting_structure": "a calculated one from the Alexandria database"}, "ground_state": {"method": "r²SCAN", "program": "our DFT code", "energy_above_hull_meV_per_atom": 160, "magnetic_order": "ferrimagnetic"}, "notes_on_the_results": {"notes": ["The remaining notes are on the crystal's structure and ground state.", "Another structure of this formula, one from Alexandria in space group I4/mmm, lies 129 meV per atom below the crystal."]}, "run_times": {"this_property": ["Our DFT code, r²SCAN single point with Bader charges (8 atoms, 1,024 k-points, spin-polarised): 79 s on 4 vCPUs (Intel Xeon)."]}}